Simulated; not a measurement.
{"formula": "Zn3As2", "space_group": "P4_2/nmc", "property": "a calculation that gave no result", "of": "the gap in a hybrid whose share of exact exchange follows the crystal's screening", "method": {"name": "a dielectric-dependent hybrid, starting from the crystal as relaxed in r²SCAN", "program": "dft", "in_general": "DD-r²SCANH is r²SCAN with a share 1/ε∞ of exact exchange at every range. Elements beyond Ni bring spin–orbit coupling, except beside some lanthanides. Zero-point motion, narrowing wide gaps by up to 1 eV, is omitted. Allowing for both, over 39 solids (Riemelmoser et al., 2026, Nat. Commun. 17, 8323) its mean error was 0.1 eV for gaps under 4.5 eV and 0.4 above. HSE06 rivals it only below 2 eV. The DFT code gives the permittivity and the levels, and our own scripts find the band edges among them."}, "notes": ["Its times may leave out other runs that it had begun."], "structure": {"origin_choice": 2, "cell": {"a": 8.316, "c": 11.736}, "sites": [["Zn", "8g", 0.25, 0.0302, 0.136], ["Zn", "8g", 0.25, 0.5029, 0.3951], ["Zn", "8g", 0.25, 0.5285, 0.8607], ["As", "4c", 0.75, 0.25, 0.0022], ["As", "4d", 0.25, 0.25, 0.4962], ["As", "8f", 0.002, 0.998, 0.25]], "relaxed_in": "r²SCAN", "starting_structure": "a calculated one from the Materials Project"}, "notes_on_the_results": {"notes": ["The permittivity in r²SCAN didn't converge, so there is no share of exact exchange to take from it. Its last run gave 14.8 on average, which can't be trusted."]}, "run_times": {"this_calculation": ["r²SCAN DFPT permittivity and Born charges with their ground state (40 atoms, 64 k-points, 240-point k-mesh for the field's response in a reduced basis): 26 min on 32 vCPUs (AMD EPYC)."]}}